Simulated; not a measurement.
{"formula": "Hf2Au2Al", "space_group": "Cmmm", "property": "Mössbauer parameters", "of": {"nucleus": "197Au"}, "method": {"name": "r²SCAN", "program": "dft", "known_error": "Those of linear gold(I) were 11 to 38% too small, and those of square-planar gold(III) up to 1.9 mm/s off, most of all where the measured one is near zero."}, "notes": ["Spin–orbit coupling is left out, which can move the gradients at and beside Hf and Au. In our tests it moved some heavy elements' by next to nothing, and Bi's in Bi₂Se₃ by over half.", "The line was fitted to shifts from −1.47 to +2.45 mm/s, so one outside that range may be further off."], "structure": {"cell": {"a": 4.443, "b": 13.687, "c": 3.058}, "sites": [["Hf", "4i", 0, 0.1123, 0], ["Au", "4j", 0, 0.3094, 0.5], ["Al", "2c", 0.5, 0, 0.5]], "relaxed_in": "r²SCAN", "starting_structure": "a calculated one from the Alexandria database"}, "values": {"sites": {"Au": {"isomer_shift_mm_per_s": null, "quadrupole_splitting_mm_per_s": 3.93, "Vzz_1e21_V_per_m2": 36.6, "asymmetry": 0.27, "Vzz_axis": "along c"}}}, "ground_state": {"method": "r²SCAN", "program": "dft", "energy_above_hull_meV_per_atom": 108, "magnetic_order": "none"}, "notes_on_the_results": {"notes": ["The parameters are for atoms at rest. Velocities are for the γ ray of 77.3 keV. The splitting has the sign of eQVzz, for the ground level's tabulated quadrupole moment Q of +547 mb (Stone, IAEA, INDC(NDS)-0833, 2021).", "At Au the isomer shift comes out as +4.77 mm/s.", "By Löwdin's projections in the DFT code, Au's d orbitals hold 9.52 electrons, and dxy + dx²−y² − (dxz + dyz)/2 − dz² is −0.07, with z along the axis of Vzz. These counts move charge from anions to cations, so they compare only between sites with like neighbours, and to about 0.03 electron. A positive imbalance makes Vzz more positive, but uneven p orbitals, which aren't counted, often outweigh it.", "The isomer shift is against a source in Pt, from the density at the nucleus by a straight line that is fitted to the measured shifts of 12 sites. It misses those by nearly a fifth of their range, so the shift isn't given as a value."]}, "run_times": {"this_property": ["r²SCAN single point with electric field gradients (5 atoms, 4,400 k-points): 2.2 min on 4 vCPUs (Intel Xeon).", "r²SCAN single point with electric field gradients on a coarser k-mesh as a check (5 atoms, 1,950 k-points): 31 s on 4 vCPUs (Intel Xeon).", "r²SCAN single point (5 atoms, 972 k-points): 37 s on 4 vCPUs (Intel Xeon).", "Together these used 14 vCPU-minutes."]}}